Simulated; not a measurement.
{"formula": "LiSrAlF6", "space_group": "P-31c", "property": "relaxed structure and ground state", "method": {"name": "PBE+D3", "program": "dft", "in_general": "The crystal is relaxed with density functional theory in a plane-wave PAW code, using PBE+D3, with spin. That is PBE, a GGA functional, with the D3(BJ) correction for dispersion forces. DFT starts from a learned potential's guess (PET-MAD or PET-OMat) where that lies near the starting structure, and from the starting structure too where the guess goes far. A few collinear magnetic orders are tried wherever a moment survives, and the relaxation keeps the starting symmetry unless such an order lowers it. All this is at 0 K, for perfectly ordered crystals, without zero-point energy, spin–orbit coupling or a Hubbard U."}, "structure": {"cell": {"a": 5.111, "c": 10.283}, "sites": [["Li", "2c", "1/3", "2/3", 0.25], ["Sr", "2b", 0, 0, 0], ["Al", "2d", "2/3", "1/3", 0.25], ["F", "12i", 0.0292, 0.3859, 0.6481]], "relaxed_in": "PBE+D3", "starting_structure": "a calculated one from the Materials Project", "before_relaxation": {"space_group": "P-31c", "cell": {"a": 5.04, "c": 10.247}, "sites": [["Li", "2c", "1/3", "2/3", 0.25], ["Sr", "2b", 0, 0, 0], ["Al", "2d", "2/3", "1/3", 0.25], ["F", "12i", 0.0279, 0.3861, 0.649]]}}, "values": {"volume_Å3_per_atom": 12.93, "density_g_per_cm3": 3.36, "formation_energy_eV_per_atom": -3.614, "band_gap_eV": 7.47, "least_direct_gap_eV": 7.5, "magnetic_order": "none"}, "notes_on_the_results": {"notes": ["Relaxed LiSrAlF₆: space group P-31c, 18 atoms in the primitive cell, 12.93 Å³ per atom, 3.36 g/cm³", "Neighbours: Li has 6 F at 2.03 Å [LiF₆ octahedron, angles 75 to 96°]. Sr has 6 F at 2.44 Å [SrF₆ octahedron, angles 85 to 95°]. Al has 6 F at 1.83 Å [AlF₆ octahedron, angles 85 to 94°]. F has 1 Al at 1.83 Å, 1 Li at 2.03 Å and 1 Sr at 2.44 Å. The shortest Li–Al distance is 2.95 Å, Li–Sr 3.91 Å and Sr–Al 3.91 Å.", "Formation energy: −3.614 eV per atom, from bcc Li (space group Im-3m), fcc Sr (space group Fm-3m), fcc Al (space group Fm-3m) and F₂ molecules.", "Magnetism: no moments survive from a start with parallel spins.", "Band gap (PBE+D3): 7.47 eV, indirect, from a point near k = (0.21, 0.18, 0.31) to Γ. The least direct gap is 7.50 eV, at Γ. Here k is in the reciprocal axes of the conventional cell."]}, "run_times": {"this_calculation": ["PBE+D3 single point, 2 runs (18 atoms): 21 s (48 k-points, spin-polarised) and 33 s (256 k-points) on 4 vCPUs (Intel Xeon).", "PBE+D3 relaxation (18 atoms, 48 k-points, 5 steps): 24 s on 4 vCPUs (Intel Xeon).", "PBE+D3 single point with band energies, 3 runs (18 atoms, 48 k-points): from 18 s (bands at 35 k-points) to 24 s (bands at 24 k-points) on 4 vCPUs (Intel Xeon), summing to 60 s.", "s-dftd3, D3 dispersion energies at several volumes (18 atoms): 2 s on 4 vCPUs (AMD EPYC).", "Together these used 9.3 vCPU-minutes."]}}